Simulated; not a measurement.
{"formula": "CaLa5Mg4", "space_group": "P4/mmm", "property": "plasma frequency and Fermi velocity", "method": {"name": "r²SCAN", "program": "The DFT code and BoltzTraP2 26.3.1", "known_error": "In our tests on 28 metals, its plasma frequencies missed the measured ones by 13% in the median and were mostly too high, most of all in the magnets Fe and FeSn, at 1.7 and 2.6 times the measured."}, "notes": ["BoltzTraP2 interpolated the bands from 273 irreducible k-points. The sums over the Fermi surface are at 300 K, without spin–orbit coupling. The plasma frequency is Drude's, unscreened. All electrons are taken to have one mean free path λ, which isn't calculated. Correlations that make electrons heavier are left out.", "These are the figures of the magnetic order that is given, and can change much with that order."], "caution": "The crystal's structure or ground state is in some doubt; see the notes after the results.", "structure": {"cell": {"a": 3.991, "c": 20.997}, "sites": [["Ca", "1a", 0, 0, 0], ["La", "1d", 0.5, 0.5, 0.5], ["La", "2h", 0.5, 0.5, 0.1248], ["La", "2h", 0.5, 0.5, 0.3104], ["Mg", "2g", 0, 0, 0.2163], ["Mg", "2g", 0, 0, 0.4051]], "relaxed_in": "r²SCAN", "starting_structure": "a calculated one from the Alexandria database"}, "values": {"plasma_frequency_eV": 2.29, "rms_fermi_velocity_1e5_m_per_s": 2.85, "resistivity_times_mean_free_path_1e-16_ohm_m2": 31.2, "lowest_plasma_frequency_eV": 0.6, "highest_plasma_frequency_eV": 2.77, "resistivity_times_mean_free_path_along_best_axis_1e-16_ohm_m2": 21.7, "resistivity_times_mean_free_path_along_worst_axis_1e-16_ohm_m2": 248}, "ground_state": {"method": "r²SCAN", "program": "dft", "energy_above_hull_meV_per_atom": 16, "magnetic_order": "antiferromagnetic"}, "notes_on_the_results": {"notes": ["The plasma frequency is 2.77 eV in the ab plane and 0.60 along c, with a root mean square of 2.29. On their own k-mesh, these sums have 0.83 states per eV and atom at the Fermi level.", "The resistivity times λ is 21.7 × 10⁻¹⁶ Ω m² in the ab plane and 248 along c, with a harmonic mean of 31.2.", "The remaining notes are on the crystal's structure and ground state.", "Only some starts reach its moments, and DFT often gives such a metal moments that the real one lacks, so this one's may not be real."]}, "run_times": {"this_property": ["r²SCAN single point with band energies, 7 runs (20 atoms, 144 k-points, spin-polarised): from 74 s (bands at 25 k-points) to 4.0 min (bands at 320 k-points) on 16 vCPUs (AMD EPYC), summing to 18 min.", "BoltzTraP2, band interpolation and Boltzmann transport, 4 runs (20 atoms): from 5 s (36 bands, 25 irreducible k-points) to 9 s (36 bands, 273 irreducible k-points) on 4 vCPUs (AMD EPYC), summing to 26 s.", "Together these used 4.9 vCPU-hours."]}}